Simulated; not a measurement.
{"formula": "Sb2Te3", "space_group": "R-3m", "property": "the optical frequencies, with the atoms that move in each", "method": {"name": "lattice dynamics at Γ, starting from the crystal as relaxed in B3LYP", "program": "our DFT code", "run_in": "B3LYP", "as_run": ["Our DFT code calculated the vibrations at Γ by perturbation theory in B3LYP, for the relaxed crystal. The force constants come from a coarser k-mesh than usual, and are corrected by the change that r²SCAN shows between the two."], "in_general": "The harmonic frequencies at the zone centre of the primitive cell are calculated in the ground state's own method and magnetic order, for a metal or an insulator. They leave out the longitudinal shift, anharmonicity and the rest of the zone, so they can't show that a crystal is stable. Against 15 or more crystals' measurements, r²SCAN's and HSE06's highest frequency was typically 2 or 3% off, more if soft. Our DFT code gives the force constants, or VASP the forces on displaced atoms, from which our own scripts take them. The scripts impose the crystal's symmetry and the acoustic sum rule, and find the modes.", "caveats": ["An imaginary frequency means that in B3LYP the crystal would distort along that vibration."]}, "notes": ["Our DFT code calculated the vibrations at Γ by perturbation theory in B3LYP, for the relaxed crystal. The force constants come from a coarser k-mesh than usual, and are corrected by the change that r²SCAN shows between the two."], "caution": "Some of these results are doubtful; see the notes after them.", "structure": {"cell": {"a": 4.386, "c": 43.717}, "sites": [["Sb", "6c", 0, 0, 0.3799], ["Te", "3a", 0, 0, 0], ["Te", "6c", 0, 0, 0.2485]], "relaxed_in": "B3LYP", "starting_structure": "a measured one from the Crystallography Open Database"}, "values": {"lowest_optical_vibration_at_Γ_in_cm⁻¹": -24, "highest_vibration_at_Γ_without_the_longitudinal_shift_in_cm⁻¹": 169}, "notes_on_the_results": {"notes": ["Optical vibrations at Γ in cm⁻¹, each with the element that has the largest share of its kinetic energy: 24i (×2, 59% Sb), 39 (×2, 62% Sb), 61 (63% Te), 99 (×2, 97% Te), 104 (×2, 62% Te), 111 (99% Te), 159 (60% Sb), 169 (63% Sb). In a polar crystal these are the transverse frequencies.", "An imaginary frequency means that in B3LYP the crystal would distort along that vibration. Moving the atoms along the vibration at 24i cm⁻¹ would lower the space group to Cm or C2, or further, depending on how its components are combined.", "By site, the lowest vibration's kinetic energy is 59% Sb, 27% Te1 and 14% Te2.", "With an imaginary vibration, no element's frequency in step with its copies is given, nor the root mean square of all."], "on_the_method": {"caveats": ["Its layers, chains or molecules are all but unbound in this functional, so its volume probably depends on where the relaxation stopped."]}}, "run_times": {"this_calculation": ["Our DFT code, B3LYP DFPT Γ-point phonons with their ground state (5 atoms, 64 k-points): 14 min on 32 vCPUs (AMD EPYC).", "Our DFT code, r²SCAN DFPT Γ-point phonons with their ground state, 2 runs (5 atoms): 63 s (98 k-points) and 75 s (64 k-points) on 16 vCPUs (AMD EPYC).", "Together these used 7.9 vCPU-hours."]}}